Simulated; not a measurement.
{"formula": "BiNi2InO6", "space_group": "R3", "property": "electric field gradients and quadrupole couplings", "method": {"name": "r²SCAN+U (U = 2.4 eV on Ni)", "program": "our DFT code", "known_error": "In our tests on 74 crystals, none a known magnet or with a U, 83 quadrupole couplings lay typically 10% from the measured ones, but small ones can be far off, and in four salts with nearly degenerate d orbitals Fe's Mössbauer splittings were mostly 1.6 to 3 times too large."}, "notes": ["The gradients are for atoms at rest. Vzz is the tensor's principal value of largest size. A coupling is the size of eQVzz/h, for the isotope's tabulated quadrupole moment Q (Stone, IAEA, INDC(NDS)-0833, 2021, and for Bi arXiv:2503.19488). A site's number counts its element's sites in the structure's order. The gradients are calculated with harder PAW data than usual, which can change the gradients at elements other than Bi by about a tenth.", "Spin–orbit coupling is left out, which can move the gradients at and beside Bi and In. In our tests it moved some heavy elements' by next to nothing, and Bi's in Bi₂Se₃ by over half.", "The gradients are those of the magnetic state, whose order, uneven filling of the orbitals or slight distortion can give a site a gradient or an asymmetry that the structure's symmetry forbids. Where it makes a site's atoms differ, the largest is given. An NQR line leaves out the hyperfine field of that order, which would split it.", "The remaining notes are on the crystal's structure and ground state.", "In our tests on oxides of divalent Mn or Ni, the gap in r²SCAN with a U was mostly too narrow, by up to 1.8 eV.", "r²SCAN+U can choose the wrong magnetic order, or give one to a crystal that really has none."], "caution": "Some of these results are doubtful; see the notes after them.", "structure": {"cell": {"a": 5.318, "c": 14.183}, "sites": [["Bi", "3a", 0, 0, 0], ["Ni", "3a", 0, 0, 0.2054], ["Ni", "3a", 0, 0, 0.7039], ["In", "3a", 0, 0, 0.494], ["O", "9b", 0.0382, 0.3579, 0.2731], ["O", "9b", 0.0477, 0.688, 0.7716]], "relaxed_in": "r²SCAN+U (U = 2.4 eV on Ni)", "starting_structure": "a calculated one from the Alexandria database"}, "values": {"sites": {"Bi": {"Vzz_1e21_V_per_m2": 8.96, "asymmetry": 0.0, "Vzz_axis": "along c", "isotope": "209Bi", "quadrupole_coupling_size_MHz": 91.5, "highest_NQR_line_MHz": 15.2}, "Ni1": {"Vzz_1e21_V_per_m2": 0.081, "asymmetry": 0.0, "isotope": "61Ni", "quadrupole_coupling_size_MHz": 0.318, "highest_NQR_line_MHz": 0.159}, "Ni2": {"Vzz_1e21_V_per_m2": 0.078, "asymmetry": 0.0, "isotope": "61Ni", "quadrupole_coupling_size_MHz": 0.304, "highest_NQR_line_MHz": 0.152}, "In": {"Vzz_1e21_V_per_m2": 6.68, "asymmetry": 0.0, "isotope": "115In", "quadrupole_coupling_size_MHz": 125, "highest_NQR_line_MHz": 20.8}, "O1": {"Vzz_1e21_V_per_m2": 9.69, "asymmetry": 0.44, "isotope": "17O", "quadrupole_coupling_size_MHz": 6.0, "highest_NQR_line_MHz": 1.74}, "O2": {"Vzz_1e21_V_per_m2": 5.64, "asymmetry": 0.59, "isotope": "17O", "quadrupole_coupling_size_MHz": 3.49, "highest_NQR_line_MHz": 0.988}}}, "ground_state": {"method": "r²SCAN+U", "program": "our DFT code", "energy_above_hull_meV_per_atom": 0, "magnetic_order": "ferrimagnetic"}, "notes_on_the_results": {"notes": ["By Löwdin's projections, Bi's p orbital along the axis of Vzz holds 0.56 electrons, and the two across it 0.56 each on average. These counts move charge from anions to cations, so they compare only between sites with like neighbours, and to about 0.03 electron. In our tests an imbalance of under 0.2 electron followed the gradient poorly.", "The gradient at Ni1 and Ni2 is less sure than the known error says. In our repeats of gradients over 0.3 × 10²¹ V/m² that passed our other checks, our DFT code's and VASP's sizes differed by over a quarter at 17 of 48 sites of Ni and 12 of 44 of Ir, against 4% of all others.", "The remaining notes are on the crystal's structure and ground state.", "Its opposed Ni moments are equal, as in an antiferromagnet, and it counts as ferrimagnetic only because no symmetry relates their sites."]}, "run_times": {"this_property": ["Our DFT code, r²SCAN+U single point with electric field gradients (10 atoms, 7×7×7 k-mesh, spin-polarised, 800 eV cutoff): 2.1 min on 4 vCPUs (AMD EPYC).", "Our DFT code, r²SCAN+U single point (10 atoms, 7×7×7 k-mesh, spin-polarised): 67 s on 4 vCPUs (AMD EPYC).", "Together these used 13 vCPU-minutes."]}}